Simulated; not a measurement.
{"formula": "CaIrF6·2H2O", "space_group": "P2_1/c", "property": "magnetic ordering temperature, exchange couplings and magnons", "method": {"name": "r²SCAN fit to collinear orders' energies, with a classical Monte Carlo", "program": "The DFT code and UppASD 6.0.2", "known_error": "On insulators in our tests, it came within a quarter of the measured ordering temperature for 8 of 17, and was mostly too high."}, "notes": ["These values belong to the calculated collinear order, which may well not be the real one, and another order would have others.", "The couplings are from the energies of collinear orders, with the relaxed crystal held. 14 runs were made, in cells of up to 112 atoms. The k-meshes have 16 to 45 points.", "The model leaves out anisotropy, which can hold a collinear order against a small gain.", "The Curie–Weiss temperature is much rougher than an ordering temperature, and can have the wrong sign where couplings compete.", "A coupling's neighbours are the number of such pairs that an atom of its first site has, on average.", "With the same couplings, quantum spins S would have mean-field and Curie–Weiss temperatures (S + 1)/S times as large as these classical ones.", "The values leave out spin–orbit coupling.", "The remaining notes are on the crystal's structure and ground state.", "The magnetic orders were compared without spin–orbit coupling, which is strong on Ir, and can change which is lowest.", "r²SCAN can choose the wrong magnetic order, or give one to a crystal that really has none."], "caution": "Some of these results are doubtful; see the notes after them.", "structure": {"cell": {"a": 5.871, "b": 9.421, "c": 11.571, "beta": 110.61}, "sites": [["Ca", "4e", 0.2191, 0.1783, 0.0496], ["Ir", "4e", 0.1355, 0.5395, 0.2322], ["O", "4e", 0.1997, 0.5812, 0.584], ["O", "4e", 0.4613, 0.7054, 0.0097], ["H", "4e", 0.2267, 0.5946, 0.6716], ["H", "4e", 0.3115, 0.6464, 0.5651], ["H", "4e", 0.3465, 0.65, 0.9426], ["H", "4e", 0.5115, 0.6445, 0.0816], ["F", "4e", 0.0011, 0.6707, 0.3193], ["F", "4e", 0.0024, 0.6475, 0.0835], ["F", "4e", 0.1826, 0.5585, 0.8132], ["F", "4e", 0.2715, 0.0663, 0.8833], ["F", "4e", 0.2758, 0.0943, 0.6518], ["F", "4e", 0.4469, 0.6462, 0.2757]], "relaxed_in": "r²SCAN", "starting_structure": "a measured one from the Crystallography Open Database"}, "values": {"neel_temperature_K": null, "mean_field_temperature_K": null, "curie_weiss_temperature_K": -0.24, "model_keeps_the_order": false, "magnon_bandwidth_meV": null, "mean_spins_with_what_they_induce_μB": {"Ir": 1.0}, "chief_couplings": [{"pair": "Ir–Ir", "distance_Å": 5.09, "neighbours": 1, "spins": "opposed", "J_meV": -0.18}, {"pair": "Ir–Ir", "distance_Å": 6.28, "neighbours": 2, "spins": "parallel", "J_meV": 0.04}, {"pair": "Ir–Ir", "distance_Å": 7.01, "neighbours": 2, "spins": "opposed", "J_meV": 0.02}]}, "ground_state": {"method": "r²SCAN", "program": "dft", "energy_above_hull_meV_per_atom": 95, "magnetic_order": "antiferromagnetic", "kind_of_order_is_decided_in_this_method": false}, "notes_on_the_results": {"notes": ["They are fitted to E = −Σ J e·e over pairs of unit vectors, so a positive J favours parallel spins. There are 7 couplings, out to 7.0 Å, which take in those of longer bonds. Of the couplings, 4 are too small to tell from none, and taken as none. The fit misses the energies by 0.01 meV per spin, where those energies span 0.29 meV per spin.", "All of one atom's couplings add up to: Ir +0.21 meV. In such a sum each counts as positive where it favours this order. In the model, parallel spins lie 0.14 meV per spin above this order, with the structure held.", "Cooled in UppASD, the model ends in another collinear order, 0.04 meV per spin below this order. That gain is 26.8% of the cooled state's energy. In that state the Ir–Ir pairs at 7.01 Å that are opposed in this order have a mean cosine of +1.00.", "In a classical Monte Carlo (UppASD) the cooled state orders at 0.55 K, against 1.1 K in mean field. Since that state isn't the collinear order that was calculated, neither of its temperatures is given as a value.", "The remaining notes are on the crystal's structure and ground state.", "The magnetic order is undecided, since the lowest states are too close to rank with confidence.", "Without a U, the gap in r²SCAN of a compound with moments on an open d shell can be several times too narrow."]}, "run_times": {"this_property": ["r²SCAN single point, 14 runs (spin-polarised): from 32 s to 67 s (both of those: 56 atoms, 45 k-points) on 16 vCPUs (AMD EPYC), summing to 11 min.", "UppASD, classical Heisenberg Monte Carlo temperature scan with the model's ground state (4 spins and 10 couplings per cell, supercells of some thousands of spins): 56 s on 16 vCPUs (AMD EPYC).", "Together these used 3.3 vCPU-hours."]}}